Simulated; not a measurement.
{"formula": "AcVAsO6", "space_group": "P312", "property": "electric field gradients and quadrupole couplings", "method": {"name": "r²SCAN+U (U = 1 eV on V)", "program": "dft", "known_error": "In our tests on 74 crystals, none a known magnet or with a U, 83 quadrupole couplings lay typically 10% from the measured ones, but small ones can be far off, and in four salts with nearly degenerate d orbitals Fe's Mössbauer splittings were mostly 1.6 to 3 times too large."}, "notes": ["The gradients are for atoms at rest. Vzz is the tensor's principal value of largest size. A coupling is the size of eQVzz/h, for the isotope's tabulated quadrupole moment Q (Stone, IAEA, INDC(NDS)-0833, 2021).", "We haven't compared a gradient at Ac with measurement, so the known error doesn't cover it.", "The gradients are those of the magnetic state, whose order, uneven filling of the orbitals or slight distortion can give a site a gradient or an asymmetry that the structure's symmetry forbids. Where it makes a site's atoms differ, the largest is given. An NQR line leaves out the hyperfine field of that order, which would split it.", "The values leave out spin–orbit coupling.", "The remaining notes are on the crystal's structure and ground state.", "r²SCAN+U can choose the wrong magnetic order, or give one to a crystal that really has none.", "A U can give moments to a compound with one d electron that really has none, as it does the metal SrVO₃, and VO₂, whose ions really pair."], "caution": "The crystal's structure or ground state is in some doubt; see the notes after the results.", "structure": {"cell": {"a": 5.042, "c": 5.326}, "sites": [["Ac", "1a", 0, 0, 0], ["V", "1d", "1/3", "2/3", 0.5], ["As", "1f", "2/3", "1/3", 0.5], ["O", "6l", 0.398, 0.0133, 0.3012]], "relaxed_in": "r²SCAN+U (U = 1 eV on V)", "starting_structure": "a calculated one from the Alexandria database"}, "values": {"sites": {"Ac": {"Vzz_1e21_V_per_m2": -22.0, "asymmetry": 0.0}, "V": {"Vzz_1e21_V_per_m2": -9.95, "asymmetry": 0.04, "isotope": "51V", "quadrupole_coupling_size_MHz": 12.5, "highest_NQR_line_MHz": 2.68}, "As": {"Vzz_1e21_V_per_m2": -0.07, "asymmetry": 0.73, "Vzz_axis": "at 50° to its shortest bond (to O)", "isotope": "75As", "quadrupole_coupling_size_MHz": 0.523, "highest_NQR_line_MHz": 0.284}, "O": {"Vzz_1e21_V_per_m2": 7.62, "asymmetry": 0.36, "isotope": "17O", "quadrupole_coupling_size_MHz": 4.72, "highest_NQR_line_MHz": 1.38}}}, "ground_state": {"method": "r²SCAN+U", "program": "dft", "energy_above_hull_meV_per_atom": 66, "magnetic_order": "antiferromagnetic"}, "notes_on_the_results": {"notes": ["By Löwdin's projections, As's p orbital along the axis of Vzz holds 0.65 electrons, and the two across it 0.66 each on average. These counts move charge from anions to cations, so they compare only between sites with like neighbours, and to about 0.03 electron. In our tests an imbalance of under 0.2 electron followed the gradient poorly.", "The remaining notes are on the crystal's structure and ground state.", "The electrons with a U may settle in several states, and this is the lowest that a search found in this cell."]}, "run_times": {"this_property": ["r²SCAN+U single point with electric field gradients (18 atoms, 256 k-points, spin-polarised): 68 s on 16 vCPUs (Intel Xeon).", "r²SCAN+U single point (18 atoms, 256 k-points, spin-polarised): 84 s on 16 vCPUs (Intel Xeon).", "Together these used 41 vCPU-minutes."]}}